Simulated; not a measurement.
{"formula": "NbVCP", "space_group": "P6_3mc", "property": "Bader charges", "method": {"name": "r²SCAN, with Bader's analysis of the density", "program": "our DFT code", "known_error": "In our tests on over 100 crystals, our DFT code's and VASP's mean charges of an element differed by 0.01 e in the median, and by about 0.3 e at most, in perchlorates, where our DFT code's match a calculation with all the electrons."}, "notes": ["A Bader charge is not an oxidation state: in a salt it's usually smaller, and in an alloy it also counts how the atoms share the space.", "Our own script averages the atoms' charges, and gives any maximum of the density on a bond between two like atoms of a non-metal or metalloid to those atoms.", "Electrons between the atoms, as in an electride, count as an atom's unless the density has a maximum there."], "values": {"mean_charges_e": {"Nb": 1.54, "V": 1.4, "C": -1.78, "P": -1.16}, "mean_basin_volumes_Å3": {"Nb": 11.8, "V": 8.5, "C": 11.4, "P": 17.7}}, "structure": {"cell": {"a": 3.199, "c": 11.154}, "sites": [["Nb", "2b", "1/3", "2/3", 0], ["V", "2b", "1/3", "2/3", 0.3017], ["C", "2a", 0, 0, 0.3906], ["P", "2b", "1/3", "2/3", 0.6582]], "relaxed_in": "r²SCAN", "starting_structure": "a calculated one from the Open Quantum Materials Database"}, "ground_state": {"method": "r²SCAN", "program": "our DFT code", "energy_above_hull_meV_per_atom": 49, "magnetic_order": "none"}, "run_times": {"this_property": ["Our DFT code, r²SCAN single point with Bader charges (8 atoms, 1,280 k-points): 22 s on 4 vCPUs (AMD EPYC)."]}}